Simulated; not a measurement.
{"formula": "Zr2(PO4)2(SO4)", "space_group": "Pc", "property": "electric field gradients and quadrupole couplings", "method": {"name": "r²SCAN", "program": "dft", "known_error": "In our tests on 74 crystals, 83 quadrupole couplings of various elements lay typically 10% from the measured ones, and within 25% four times in five, though small ones can be far off."}, "notes": ["The gradients are for atoms at rest. Vzz is the tensor's principal value of largest size. A coupling is the size of eQVzz/h, for the isotope's tabulated quadrupole moment Q (Stone, IAEA, INDC(NDS)-0833, 2021). A site's number counts its element's sites in the structure's order.", "The remaining notes are on the crystal's structure and ground state.", "The gap in r²SCAN is typically 20 to 30% too narrow, by our tests."], "caution": "Some of these results are doubtful; see the notes after them.", "values": {"sites": {"Zr1": {"Vzz_1e21_V_per_m2": -6.63, "asymmetry": 0.89, "isotope": "91Zr", "quadrupole_coupling_size_MHz": 28.2, "highest_NQR_line_MHz": 7.6}, "Zr2": {"Vzz_1e21_V_per_m2": 11.5, "asymmetry": 0.23, "isotope": "91Zr", "quadrupole_coupling_size_MHz": 48.8, "highest_NQR_line_MHz": 14.5}, "Zr3": {"Vzz_1e21_V_per_m2": -7.24, "asymmetry": 0.41, "isotope": "91Zr", "quadrupole_coupling_size_MHz": 30.8, "highest_NQR_line_MHz": 8.95}, "Zr4": {"Vzz_1e21_V_per_m2": 11.8, "asymmetry": 0.21, "isotope": "91Zr", "quadrupole_coupling_size_MHz": 50.4, "highest_NQR_line_MHz": 15.0}, "P1": {"Vzz_1e21_V_per_m2": -0.67, "asymmetry": 0.31}, "P2": {"Vzz_1e21_V_per_m2": -0.6, "asymmetry": 0.91}, "P3": {"Vzz_1e21_V_per_m2": -1.23, "asymmetry": 0.3}, "P4": {"Vzz_1e21_V_per_m2": 0.38, "asymmetry": 0.59}, "S1": {"Vzz_1e21_V_per_m2": 0.7, "asymmetry": 0.79, "isotope": "33S", "quadrupole_coupling_size_MHz": 1.17, "highest_NQR_line_MHz": 0.643}, "S2": {"Vzz_1e21_V_per_m2": -0.83, "asymmetry": 0.68, "isotope": "33S", "quadrupole_coupling_size_MHz": 1.39, "highest_NQR_line_MHz": 0.745}, "O1": {"Vzz_1e21_V_per_m2": 9.04, "asymmetry": 0.05, "Vzz_axis": "towards a neighbouring P", "isotope": "17O", "quadrupole_coupling_size_MHz": 5.6, "highest_NQR_line_MHz": 1.68}, "O2": {"Vzz_1e21_V_per_m2": 9.06, "asymmetry": 0.07, "Vzz_axis": "towards a neighbouring P", "isotope": "17O", "quadrupole_coupling_size_MHz": 5.61, "highest_NQR_line_MHz": 1.68}, "O3": {"Vzz_1e21_V_per_m2": 14.4, "asymmetry": 0.02, "Vzz_axis": "towards a neighbouring S", "isotope": "17O", "quadrupole_coupling_size_MHz": 8.94, "highest_NQR_line_MHz": 2.68}, "O4": {"Vzz_1e21_V_per_m2": 9.19, "asymmetry": 0.1, "Vzz_axis": "towards a neighbouring P", "isotope": "17O", "quadrupole_coupling_size_MHz": 5.69, "highest_NQR_line_MHz": 1.7}, "O5": {"Vzz_1e21_V_per_m2": 9.43, "asymmetry": 0.12, "Vzz_axis": "towards a neighbouring P", "isotope": "17O", "quadrupole_coupling_size_MHz": 5.84, "highest_NQR_line_MHz": 1.75}, "O6": {"Vzz_1e21_V_per_m2": 14.4, "asymmetry": 0.01, "Vzz_axis": "towards a neighbouring S", "isotope": "17O", "quadrupole_coupling_size_MHz": 8.89, "highest_NQR_line_MHz": 2.67}, "O7": {"Vzz_1e21_V_per_m2": 9.17, "asymmetry": 0.05, "Vzz_axis": "towards a neighbouring P", "isotope": "17O", "quadrupole_coupling_size_MHz": 5.68, "highest_NQR_line_MHz": 1.7}, "O8": {"Vzz_1e21_V_per_m2": 9.1, "asymmetry": 0.11, "Vzz_axis": "towards a neighbouring P", "isotope": "17O", "quadrupole_coupling_size_MHz": 5.63, "highest_NQR_line_MHz": 1.69}, "O9": {"Vzz_1e21_V_per_m2": 9.15, "asymmetry": 0.03, "Vzz_axis": "towards a neighbouring P", "isotope": "17O", "quadrupole_coupling_size_MHz": 5.67, "highest_NQR_line_MHz": 1.7}, "O10": {"Vzz_1e21_V_per_m2": 14.2, "asymmetry": 0.07, "Vzz_axis": "towards a neighbouring S", "isotope": "17O", "quadrupole_coupling_size_MHz": 8.81, "highest_NQR_line_MHz": 2.64}, "O11": {"Vzz_1e21_V_per_m2": 14.2, "asymmetry": 0.05, "Vzz_axis": "towards a neighbouring S", "isotope": "17O", "quadrupole_coupling_size_MHz": 8.79, "highest_NQR_line_MHz": 2.64}, "O12": {"Vzz_1e21_V_per_m2": 9.12, "asymmetry": 0.14, "Vzz_axis": "towards a neighbouring P", "isotope": "17O", "quadrupole_coupling_size_MHz": 5.64, "highest_NQR_line_MHz": 1.69}, "O13": {"Vzz_1e21_V_per_m2": 9.27, "asymmetry": 0.1, "Vzz_axis": "towards a neighbouring P", "isotope": "17O", "quadrupole_coupling_size_MHz": 5.74, "highest_NQR_line_MHz": 1.72}, "O14": {"Vzz_1e21_V_per_m2": 14.2, "asymmetry": 0.08, "Vzz_axis": "towards a neighbouring S", "isotope": "17O", "quadrupole_coupling_size_MHz": 8.81, "highest_NQR_line_MHz": 2.64}, "O15": {"Vzz_1e21_V_per_m2": 9.36, "asymmetry": 0.05, "Vzz_axis": "towards a neighbouring P", "isotope": "17O", "quadrupole_coupling_size_MHz": 5.79, "highest_NQR_line_MHz": 1.74}, "O16": {"Vzz_1e21_V_per_m2": 9.32, "asymmetry": 0.01, "Vzz_axis": "towards a neighbouring P", "isotope": "17O", "quadrupole_coupling_size_MHz": 5.77, "highest_NQR_line_MHz": 1.73}, "O17": {"Vzz_1e21_V_per_m2": 9.09, "asymmetry": 0.08, "Vzz_axis": "towards a neighbouring P", "isotope": "17O", "quadrupole_coupling_size_MHz": 5.63, "highest_NQR_line_MHz": 1.69}, "O18": {"Vzz_1e21_V_per_m2": 14.2, "asymmetry": 0.04, "Vzz_axis": "towards a neighbouring S", "isotope": "17O", "quadrupole_coupling_size_MHz": 8.8, "highest_NQR_line_MHz": 2.64}, "O19": {"Vzz_1e21_V_per_m2": 9.22, "asymmetry": 0.07, "Vzz_axis": "towards a neighbouring P", "isotope": "17O", "quadrupole_coupling_size_MHz": 5.71, "highest_NQR_line_MHz": 1.71}, "O20": {"Vzz_1e21_V_per_m2": 9.22, "asymmetry": 0.15, "Vzz_axis": "towards a neighbouring P", "isotope": "17O", "quadrupole_coupling_size_MHz": 5.71, "highest_NQR_line_MHz": 1.71}, "O21": {"Vzz_1e21_V_per_m2": 9.19, "asymmetry": 0.1, "Vzz_axis": "towards a neighbouring P", "isotope": "17O", "quadrupole_coupling_size_MHz": 5.69, "highest_NQR_line_MHz": 1.7}, "O22": {"Vzz_1e21_V_per_m2": 14.3, "asymmetry": 0.05, "Vzz_axis": "towards a neighbouring S", "isotope": "17O", "quadrupole_coupling_size_MHz": 8.88, "highest_NQR_line_MHz": 2.66}, "O23": {"Vzz_1e21_V_per_m2": 14.3, "asymmetry": 0.01, "Vzz_axis": "towards a neighbouring S", "isotope": "17O", "quadrupole_coupling_size_MHz": 8.87, "highest_NQR_line_MHz": 2.66}, "O24": {"Vzz_1e21_V_per_m2": 9.11, "asymmetry": 0.08, "Vzz_axis": "towards a neighbouring P", "isotope": "17O", "quadrupole_coupling_size_MHz": 5.64, "highest_NQR_line_MHz": 1.69}}}, "structure": {"cell": {"a": 8.948, "b": 9.01, "c": 15.267, "beta": 125.39}, "sites": [["Zr", "2a", 0, 0.2111, 0], ["Zr", "2a", 0.2374, 0.213, 0.743], ["Zr", "2a", 0.5019, 0.2822, 0.511], ["Zr", "2a", 0.7382, 0.2818, 0.2414], ["P", "2a", 0.1185, 0.1377, 0.4788], ["P", "2a", 0.3362, 0.3624, 0.9813], ["P", "2a", 0.6204, 0.3668, 0.7701], ["P", "2a", 0.8407, -0.0008, 0.1227], ["S", "2a", 0.4102, 0.1386, 0.2709], ["S", "2a", 0.9055, 0.499, 0.126], ["O", "2a", 0.016, 0.0879, 0.7028], ["O", "2a", 0.0637, 0.0266, 0.9536], ["O", "2a", 0.063, 0.3998, 0.6846], ["O", "2a", 0.1713, 0.345, 0.9866], ["O", "2a", 0.1714, 0.1746, 0.5909], ["O", "2a", 0.2444, 0.1745, 0.1653], ["O", "2a", 0.2837, 0.162, 0.4741], ["O", "2a", 0.3094, 0.2616, 0.8924], ["O", "2a", 0.3534, 0.4761, 0.457], ["O", "2a", 0.4007, 0.0146, 0.8018], ["O", "2a", 0.4302, 0.2442, 0.3504], ["O", "2a", 0.4545, 0.3381, 0.7718], ["O", "2a", 0.5112, 0.3169, 0.0891], ["O", "2a", 0.5731, 0.1475, 0.2691], ["O", "2a", 0.5778, 0.3225, 0.6608], ["O", "2a", 0.6783, 0.1074, 0.5598], ["O", "2a", 0.6758, 0.4698, 0.2919], ["O", "2a", 0.737, 0.4197, 0.5484], ["O", "2a", 0.78, 0.2692, 0.8558], ["O", "2a", 0.8054, 0.1084, 0.1856], ["O", "2a", 0.8638, 0.0834, 0.0443], ["O", "2a", 0.8904, 0.4238, 0.2064], ["O", "2a", 0.9411, 0.3912, 0.0686], ["O", "2a", 0.9596, 0.236, 0.3948]], "relaxed_in": "r²SCAN", "starting_structure": "a calculated one from the Materials Project"}, "ground_state": {"method": "r²SCAN", "program": "dft", "energy_above_hull_meV_per_atom": 0, "magnetic_order": "none"}, "notes_on_the_results": {"notes": ["By Löwdin's projections, O22's p orbital along the axis of Vzz holds 1.45 electrons, and the two across it 1.78 each on average; O3's p orbital along the axis of Vzz holds 1.45 electrons, and the two across it 1.79 each on average; O6's p orbital along the axis of Vzz holds 1.46 electrons, and the two across it 1.79 each on average. These counts move charge from anions to cations, so they compare only between sites with like neighbours, and to about 0.03 electron. In our tests such counts followed large changes of a gradient, but not always those of about 10%.", "Where the asymmetry is near 1, Vzz's sign and axis say little."]}, "run_times": {"this_property": ["r²SCAN single point with electric field gradients (68 atoms, 36 k-points): 43 s on 16 vCPUs (AMD EPYC).", "r²SCAN single point (68 atoms, 36 k-points): 1.8 min on 16 vCPUs (Intel Xeon).", "Together these used 40 vCPU-minutes."]}}